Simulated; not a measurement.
{"formula": "ZrNiBN", "space_group": "P4/nmm", "property": "optical response and colour of a metal", "method": {"name": "r²SCAN", "program": "dft", "known_error": "In our tests on 21 metals, its reflectance near 633 nm missed the measured one by 4 percentage points in the median, but by 19 to 28 in copper, TiN and AuAl₂, and in an earlier test by 38 in VN."}, "notes": ["The spectrum is that of independent particles, without local fields or spin–orbit coupling. The free electrons' damping isn't calculated, but taken as 0.1 eV. The transitions between bands are smeared by 0.1 eV, and their lifetimes, which would smooth peaks and dips, are left out.", "A reflectance is a flat surface's at normal incidence, and the colour is that of its mirror reflection in daylight. They and ε are means over polarisations. The film is free-standing and has that mean ε, and the sunlight is AM1.5G. The sphere is far smaller than the wavelength, and a value for a range is a mean over photon energy.", "The lowest plasmon is taken as the first energy at which ε₁ rises through zero with an ε₂ under 2, or under 5 if that zero is sharp. The strongest peak of energy loss can lie far higher. Over 8 eV ε₁ often grazes zero, so the plasmon can be many eV wide, and another zero could have counted. Its energy hasn't been tested against measurement."], "structure": {"origin_choice": 2, "cell": {"a": 3.338, "c": 7.296}, "sites": [["Zr", "2c", 0.25, 0.25, 0.3236], ["Ni", "2a", 0.75, 0.25, 0], ["B", "2c", 0.25, 0.25, 0.8321], ["N", "2c", 0.25, 0.25, 0.628]], "relaxed_in": "r²SCAN", "starting_structure": "a calculated one from the Alexandria database"}, "values": {"unscreened_plasma_energy_of_free_electrons_eV": 4.04, "least_unscreened_plasma_energy_over_polarisations_eV": 3.87, "polarisation_of_plasmon_and_onset": "along c", "lowest_plasmon_eV": 9.86, "interband_onset_eV": null, "reflectance_percent": {"450 nm": 38, "550 nm": 44, "633 nm": 52, "650 nm": 53}, "permittivity_at_633_nm": {"ε1": -1.0, "ε2": 16}, "interband_ε2": {"0.5 eV": 29, "0.75 eV": 23, "1 eV": 17, "1.25 eV": 17, "1.5 eV": 18, "2 eV": 15, "3 eV": 9.3, "5 eV": 8.2}, "plasmonic_quality_−ε1/ε2_at_633_nm": 0.06, "colour_CIELAB": {"L*": 73, "a*": 2, "b*": 8, "C*": 8}, "sunlight_absorbed_by_an_opaque_piece_percent": 50, "daylight_through_a_10_nm_film_percent": 33, "width_of_hyperbolic_range_eV": 0.0, "absorption_of_a_small_sphere_in_water_um2_per_um3": {"400 to 700 nm": 18, "700 to 1350 nm": 6.6}, "mean_interband_ε2_from_800_to_2500_nm": 20}, "ground_state": {"method": "r²SCAN", "program": "dft", "energy_above_hull_meV_per_atom": 47, "magnetic_order": "none"}, "notes_on_the_results": {"notes": ["The free electrons' plasma energy is 4.04 eV (3.9 across c and 4.4 along c). The plasmon is given for light polarised along c, where the crystal conducts best. That polarisation's ε₁ first rises through zero at 1.08 eV, but with an ε₂ of 23 that is too damped to count as a plasmon. The lowest zero that is sharp, or has little loss, is the plasmon at 9.86 eV.", "For light polarised along c, the ε₂ of the transitions between bands is already over 1 at 0.3 eV, the lowest energy that is looked at, so no onset is given. A clear window, in which it stays under 1 just above the plasmon, is looked for only where the plasmon lies under 5 eV.", "At 633 nm, depending on the polarisation, it reflects 51% across c and 53% along c, a contrast of 2 points.", "The absorption of a small sphere of it in water has no strong, clear peak between 0.5 and 5 eV, but rises to 41 μm² per μm³ by 5 eV. The sphere's plasmon needs ε₁ near −3.5 and a small ε₂.", "From 3.15 eV to 3.86 eV, ε₁ is negative for one polarisation and positive for another, and that is the widest of several such stretches. But to count as hyperbolic it has to be larger in size than ε₂ in both, and no such range is 0.05 eV wide. Within that stretch it comes nearest at 3.36 eV, where ε is 6.2 + 8.3i across c and −1.1 + 11i along c."]}, "run_times": {"this_property": ["r²SCAN single point with independent-particle optics (8 atoms, 726 k-points, 363-point k-mesh for the optics, 88 bands, k·p interpolation between the k-points): 54 s on 4 vCPUs (Intel Xeon)."]}}